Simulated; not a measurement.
{"formula": "BeP2", "space_group": "P4_12_12", "property": "refractive index and optical absorption", "method": {"name": "r²SCAN by independent particles, moved to HSE06's gap, without excitons, local fields, phonons or spin–orbit coupling", "program": "dft", "known_error": "In our tests on 54 crystals with direct gaps over 1.2 eV, it missed the refractive index measured below the gap by 3% on average, while Abbe numbers were about a quarter too high, and absorption near the edge was often only half the measured."}, "notes": ["The onsets share the error of HSE06's gap. In our tests on 150 semiconductors to which it gave 1 to 4 eV, HSE06 missed the measured gap by 0.3 eV on average, and was up to about 1 eV too narrow in ionic ones.", "The remaining notes are on the crystal's structure and ground state.", "The gap in r²SCAN is typically 20 to 30% too narrow, by our tests."], "values": {"refractive_index_at_long_wavelengths": 2.86, "electronic_permittivity": 8.2, "refractive_index_at_589_nm": 3.09, "refractive_index_at_589_nm_by_polarisation": {"across c": 3.12, "along c": 3.03}, "birefringence_at_long_wavelengths": 0.061, "birefringence_at_589_nm": 0.081, "abbe_number": null, "onset_of_direct_absorption_at_1_per_μm_eV": 2.67, "onset_above_band_gap_eV": 0.57, "onset_of_direct_absorption_at_10_per_μm_eV": 3.38, "direct_absorption_at_589_nm_per_μm": 0, "efficiency_of_an_ideal_solar_cell_0.5_μm_thick_by_direct_absorption_percent": 8.2}, "structure": {"cell": {"a": 4.798, "c": 17.114}, "sites": [["Be", "8b", 0.1467, 0.343, 0.303], ["P", "8b", 0.0083, 0.9827, 0.6257], ["P", "8b", 0.1696, 0.6798, 0.0525]], "relaxed_in": "r²SCAN", "starting_structure": "a guess, made by putting other elements into another crystal's structure, and relaxing or resizing it with learned potentials"}, "ground_state": {"method": "r²SCAN", "program": "dft", "energy_above_hull_meV_per_atom": 22, "magnetic_order": "none"}, "notes_on_the_results": {"notes": ["Every transition is moved up by 0.53 eV, which makes the least direct gap 2.18 eV, as in HSE06. The band gap in HSE06 is 2.10 eV, and without phonons nothing is absorbed between the two.", "The transition across r²SCAN's least direct gap, at Γ, is forbidden or nearly so: its Kane energy 2|p|²/m is under 0.01 eV. The first transition at that point whose mean Kane energy is 1 eV or more lies 1.24 eV higher.", "Direct absorption that is under 1 per μm, but can still matter in a thick piece, begins at the least direct gap of 2.18 eV.", "The polarisations' onsets lie close together: their spread, from where one reaches 1 per μm to where all do, is 0.06 eV.", "Up to 9 eV, the mean ε₂, smoothed, has a peak of 16 at 5.7 eV.", "The mean index rises by 0.2243 from 656 to 486 nm, for an Abbe number of 9.3, which doesn't count, since the crystal absorbs at or near those wavelengths.", "Sunlight (AM1.5G) offers 12.6 mA/cm² above the band gap of 2.10 eV, of which a film 500 nm thick on a mirror, with no reflection at its front, absorbs 5.0 by direct transitions. With only the radiative loss of a perfect absorber with that gap, a film's efficiency would be 8.2%.", "The remaining notes are on the crystal's structure and ground state.", "The crystal lies 22 meV per atom above another structure of this formula, one from the Materials Project in space group C2/c."]}, "run_times": {"this_property": ["HSE06 single point with band energies (24 atoms, 36 k-points, bands at 3 k-points): 25 s on 16 vCPUs (AMD EPYC).", "r²SCAN single point with independent-particle optics, 2 runs (24 atoms, 50 k-points): 25 s (1 k-point for the optics, 36 empty bands) and 4.8 min (81 empty bands) on 4 vCPUs (AMD EPYC).", "Together these used 27 vCPU-minutes."]}}